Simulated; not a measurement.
{"formula": "CsRbOsO4", "space_group": "I-4", "property": "spin–orbit splittings at the band edges", "method": {"name": "r²SCAN with spin–orbit coupling", "program": "dft", "known_error": "In our tests on 11 semiconductors with no atom heavier than tellurium, r²SCAN's split-off energies were typically 5% under the measured ones (in Carrier and Wei, arXiv:cond-mat/0403409), while its gaps are usually too narrow, and its spin splittings have had only one test against measurement (Sakano et al., arXiv:1205.3005)."}, "notes": ["The bands, and so the gap, were made self-consistent with spin–orbit coupling, with no atom moved.", "Coordinates of k are in the reciprocal axes of the conventional cell.", "The remaining notes are on the crystal's structure and ground state.", "The gap in r²SCAN+rVV10 is typically 20 to 30% too narrow, by our tests."], "values": {"r²SCAN_gap_without_the_coupling_eV": 1.82, "r²SCAN_gap_with_the_coupling_eV": 1.75, "valence_top_at": "near k = (0.33, 0.33, 0)", "conduction_bottom_at": "near k = (0.17, 0, 1)", "valence_spin_splitting_meV": 25, "conduction_spin_splitting_meV": 58, "conduction_spin_splitting_coefficient_α_eV_Å": 0.18}, "structure": {"cell": {"a": 6.656, "c": 8.174}, "sites": [["Cs", "2a", 0, 0, 0], ["Rb", "2b", 0, 0, 0.5], ["Os", "2c", 0, 0.5, 0.25], ["O", "8g", 0.1677, 0.3077, 0.3129]], "relaxed_in": "r²SCAN+rVV10", "starting_structure": "a calculated one from the Alexandria database"}, "ground_state": {"method": "r²SCAN+rVV10", "program": "dft", "energy_above_hull_meV_per_atom": 97, "magnetic_order": "none"}, "notes_on_the_results": {"notes": ["Without the coupling, the conduction edge at the zone-boundary point k = (0, 0, 1) has three levels within 496 meV. With it, the second pair of levels there lies 531 meV higher than the first, and the third 730 meV higher. The closest fit to one threefold level has a split-off energy of 426 meV. That doesn't count as a value, since levels so far apart may be unrelated, and fit by chance.", "Without the coupling, the valence edge isn't a threefold level that lies clear of the other bands, so it gets no split-off energy.", "Spins at the valence edge: the band's two branches lie 25 meV apart. The edge is a valley away from the k-points at which time reversal makes them meet, so it has no linear coefficient. Of such points the band comes nearest to the edge at the zone-boundary point k = (0.5, 0.5, 0), 12 meV lower, near which its branches part by 2αk, with α of 0.07 eV Å along [3 1 0], under 0.05 along [1 −3 0], and next to nothing at right angles to both.", "Spins at the conduction edge: the band's two branches lie 58 meV apart. The edge lies 0.157 Å⁻¹ from the zone-boundary point k = (0, 0, 1), where time reversal makes them meet, and 11 meV lower than the band there. Near that point they part by 2αk, with a linear coefficient α of 0.18 eV Å across [0 0 1] and next to nothing along it. The spins turn the opposite way to k as k goes round the point, in Dresselhaus's pattern. Their component along any one axis makes up at most 50% of their squared length, with each direction of k weighted by its splitting squared. Rashba's pattern makes up 0% of the spins' squared length, with the same weights."]}, "run_times": {"this_property": ["r²SCAN single point, 2 runs (7 atoms): 8 s (4×4×4 k-mesh) and 11 s (192 k-points) on 4 vCPUs (Intel Xeon).", "r²SCAN single point with band energies, 2 runs (7 atoms, 4×4×4 k-mesh): 11 s (bands at 37 k-points) and 19 s (bands at 76 k-points) on 4 vCPUs (Intel Xeon).", "r²SCAN+SOC single point with band energies (7 atoms, 4×4×4 k-mesh, with a search for the band edges over many further k-points): 23 s on 16 vCPUs (Intel Xeon).", "Together these used 9.4 vCPU-minutes."]}}